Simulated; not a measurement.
{"property": "formation energy and charge levels of a defect in a 2D semiconductor or insulator", "host": "monolayer WSe₂ (2H) under 4% biaxial tension", "formula": "WSe2", "defect": "Si on a site of Se", "symbol": "Si_Se", "series": ["Atoms on a site of Se, in monolayer WSe₂ under 4% biaxial tension, with what is put in changing", "Si_Se in monolayer WSe₂, with the biaxial strain changing"], "method": "Plane-wave PAW DFT in our DFT code, on a free-standing monolayer that repeats only in its plane, with no symmetry and no vibrations. r²SCAN+rVV10 made 69 rough relaxations in a cell of 48 sites at one k-point, from different sites, remade bonds, random moves and net spins, and from the lowest neutral shapes among 120 relaxations in a learned potential. The search had no starts from the learned potential PET-MAD. In 3,051 other cases its starts gave a neutral form over 0.1 eV (4% of a typical gap) below the other first starts' in 1.0%, and such a form of another defect in 2.4%. That test covered only neutral states. r²SCAN+rVV10 relaxed the lowest few at each charge in the main cell of 108 sites at Γ, and HSE06, which has no dispersion here, relaxed the lowest few of those, and each charge's shape at the next. r²SCAN+rVV10 also tried HSE06's lowest. rev-vdW-DF2 relaxed only r²SCAN+rVV10's lowest, or failing that HSE06's. Each of these three functionals has its own lattice, which is strained and held. Forces were brought under 0.025 eV/Å. The charges from −2 to +2 were tried. The screened hybrid is a single point on HSE06's structure. It is r²SCAN with a share of exact exchange that follows the sheet's calculated screening, from 6% at short range to 100% at long range. Spin–orbit coupling is only in the values that name it, which are single points with any moment along the normal. Each listed charge's lowest state in the main cell was tested by our DFT code's search for lower electronic states. A charged cell is corrected to a lone defect by our own form of the dielectric-slab correction (after Komsa and others, Phys. Rev. X 4, 031044), with r²SCAN+rVV10's static polarisabilities and the far atoms' potentials.", "lab_check_and_known_error": "This kind missed its lab check for levels, sites and ionisation energies, and passed it for the type of doping. The levels were measured by tunnelling in Mo and W dichalcogenides on substrates, while these sheets are free, and are themselves uncertain by 0.1 to 0.35 eV. With spin–orbit shifts added, HSE06's one-electron levels missed 21 measured depths by 0.30 eV on average (14% of the gap, against a mark of 10%), mostly by being shallower, and ordered 87% of clearly different pairs rightly. Its charge transition levels missed 12 by 0.29 eV (15%), the screened hybrid's by 0.27 (14%), and both ordered only 55% rightly. HSE06 had the measured type of doping in 24 of 26 cases, and the site, shape or spin in 10 of 14, some of them measured on thicker crystals, and two hosts' ionisation energies missed by 3% on average. Before doubtful measurements were set aside those were 25 of 29, 10 of 15 and, for three hosts, 6%. No formation energy was checked against a measurement. In r²SCAN+rVV10, and mostly in Mo and W dichalcogenides, a cell about twice as large moved formation energies and levels by 0.02 eV on average (under 1% of the mean energy or gap), though a shallow carrier's can move by 0.2. In that functional VASP repeated 49 formation energies to 0.02 eV on average (0.7% of their mean size), and 99 levels to under 0.01 eV (0.3% of the gap). In 59 cases from across this kind, a search with three times the starts found an HSE06 state that was over 0.1 eV lower (4% of a typical gap) at 10 of 195 charges, by up to 0.85 eV, though at none in a Mo or W dichalcogenide.", "definitions": "A defect counts as named while its guests stay near their sites and no other atom leaves its own by most of a bond. Other defects of the same atoms, such as swaps, weren't searched in full. Charge transition levels are thermodynamic, between the lowest shapes and spins found at each charge, and include the weakly screened energy of charging a sheet in vacuum. Of the band gaps, only the screened hybrid's and G₀W₀'s have that energy too, so a level just beyond another method's edge (a negative depth) can be inside a free sheet's gap. The screened hybrid's depths can be a few tenths of an eV too large, as its gap is mostly wider than G₀W₀'s and lacks spin–orbit coupling. A substrate or a dielectric would narrow the gap, and make donors and acceptors shallower. A carrier spreads over the cell if its mean weight on the outer half of the atoms is over 60% of that on all. A charge that is only such a carrier isn't counted, and a method that doesn't hold a charge has no value for its levels. A defect that is positive at mid-gap acts as a donor, and one that is negative as an acceptor, while a neutral one may still be a deep trap. There two charges are given where a level lies within 0.1 eV, and a neutral defect's spread carrier counts as given up. The screening length is 2π times the in-plane polarisability. One-electron levels are Kohn–Sham eigenvalues above that method's valence band, aligned by the far atoms with no charge correction. They're among the ten bands on either side of the last filled one, less those that spread over the cell. Without spin or spin–orbit coupling each holds two electrons. HSE06's solid reservoirs have r²SCAN+rVV10's cells, which are scaled to its own minimum unless they hold layers, chains or molecules. In a limit that is rich in one of the host's elements, the monolayer sets the other's, and no further compound is considered. A method in which the monolayer is unstable against its elements has no such limits. Heights count from the bent sheet, and nearest atoms are in Å from the defect's middle, with z along the normal. Moments are Hirshfeld's. A small v is a vacancy.", "notes": ["At the charge +2, r²SCAN+rVV10 didn't hold a further hole at the defect.", "At the charge +1, HSE06 didn't hold a further hole at the defect.", "In HSE06 the level to the charge -2 lies well inside the conduction band, and isn't listed.", "In HSE06 the charge -1 is stable over less than 0.15 eV, which is within the method's error."], "host_values": {"lattice_constants_Å": {"HSE06": [3.419], "r²SCAN+rVV10": [3.431], "rev-vdW-DF2": [3.437]}, "bonds_in_HSE06_Å": {"W–Se": [2.55]}, "band_gap_eV": {"HSE06": 1.49, "screened hybrid": 1.95, "r²SCAN+rVV10": 1.12, "rev-vdW-DF2": 1.09, "r²SCAN+rVV10 with spin–orbit coupling": 0.96}, "valence_band_from_the_vacuum_eV": {"HSE06": -5.59, "screened hybrid": -5.85, "r²SCAN+rVV10": -5.4, "rev-vdW-DF2": -5.42, "r²SCAN+rVV10 with spin–orbit coupling": -5.26}, "static_screening_length_in_r²SCAN+rVV10_Å": 47.7, "formation_energy_eV_per_formula_unit": {"HSE06": -1.8, "r²SCAN+rVV10": -1.48, "rev-vdW-DF2": -1.35}}, "formation_energy_when_neutral_eV": {"from diamond-structure Si and solid Se (P3_121)": {"HSE06": 2.56, "r²SCAN+rVV10": 2.55, "rev-vdW-DF2": 2.37}, "on the two limits": "They are lower bounds, since a guest's own compounds with the host's elements may form first, which can raise them by several eV.", "W-rich, with Si from diamond-structure Si": {"HSE06": 1.66, "r²SCAN+rVV10": 1.81, "rev-vdW-DF2": 1.7}, "Se-rich, with Si from diamond-structure Si": {"HSE06": 2.56, "r²SCAN+rVV10": 2.55, "rev-vdW-DF2": 2.37}}, "charge_with_the_Fermi_level_at_mid_gap": {"HSE06": "0", "screened hybrid": "0", "r²SCAN+rVV10": "0", "rev-vdW-DF2": "0"}, "charges_stable_within_the_gap": {"HSE06": [0, -1], "screened hybrid": [0, -1]}, "charge_transition_levels": [{"transition": "(0/-1)", "from_the_vacuum_eV": {"HSE06": -4.16, "screened hybrid": -4.23, "r²SCAN+rVV10": -4.22, "rev-vdW-DF2": -4.21, "r²SCAN+rVV10 with spin–orbit coupling": -4.21}, "above_the_valence_band_eV": {"HSE06": 1.43, "screened hybrid": 1.61, "r²SCAN+rVV10": 1.19, "rev-vdW-DF2": 1.22, "r²SCAN+rVV10 with spin–orbit coupling": 1.06}, "below_the_conduction_band_eV": {"HSE06": 0.06, "screened hybrid": 0.34, "r²SCAN+rVV10": -0.07, "rev-vdW-DF2": -0.12, "r²SCAN+rVV10 with spin–orbit coupling": -0.09}}], "agreement_of_the_methods": "HSE06, r²SCAN+rVV10 and rev-vdW-DF2 agree on the sign of the formation energy from the elements, and span 0.19 eV, or 7% of the largest. HSE06, screened hybrid, r²SCAN+rVV10 and rev-vdW-DF2 agree on its charge at mid-gap. From the vacuum, the 4 functionals' (0/-1) levels span 0.07 eV, or 5% of HSE06's gap.", "states": [{"charge": 0, "method": "HSE06", "net_spin_μB": 0, "structure": "One Si lies 0.57 Å inwards from a site of Se, with 3 W at 2.43 Å and 1 Se at 2.51 Å.", "Bader_charges_e": ["Si +0.30"], "one_electron_levels_in_the_gap_eV": {"HSE06": [], "r²SCAN+rVV10 with spin–orbit coupling": []}, "nearest_atoms": ["Si 0.00 0.00 1.04", "W 0.00 -2.18 -0.04", "W 1.89 1.09 -0.04", "W -1.89 1.09 -0.04", "Se 0.00 0.00 -1.47", "Se -1.74 3.00 1.62", "Se -3.46 0.01 1.62", "Se 1.72 -3.00 1.62", "Se 3.46 0.01 1.62", "Se 1.73 3.00 1.62", "Se -1.73 -3.00 1.62"]}, {"charge": -1, "method": "HSE06", "net_spin_μB": 1, "structure": "One Si lies 0.19 Å inwards from a site of Se, with 3 W at 2.50 Å.", "largest_moments_μB": ["Si 0.57", "W 0.06", "W 0.06", "W 0.06"], "Bader_charges_e": ["Si +0.10"], "one_electron_levels_in_the_gap_eV": {"HSE06": ["0.41: up, filled, 39% on Si, 39% on W, 22% on Se"], "r²SCAN+rVV10 with spin–orbit coupling": ["0.28: filled"]}, "charge_correction_eV": 0.69, "nearest_atoms": ["Si 0.00 0.00 1.42", "W 0.00 -2.03 -0.04", "W 1.76 1.02 -0.04", "W -1.76 1.02 -0.04", "Se 0.00 0.00 -1.60", "Se -3.41 0.00 1.60", "Se -1.71 2.96 1.60", "Se 1.71 -2.95 1.60", "Se -1.71 -2.95 1.60", "Se 3.41 0.00 1.60", "Se 1.71 2.96 1.60"]}], "run_times": ["r²SCAN+rVV10 single point in our DFT code (48 atoms): 34 s on 4 vCPUs (Intel Xeon).", "r²SCAN+rVV10 rough relaxations of the search, up to eight in turn, in our DFT code, 18 runs (48 atoms): 81 to 1,434 s each on 4 vCPUs (AMD EPYC 9755).", "relaxations with a learned potential, and not DFT (48 atoms): 4 s on one shared H100.", "r²SCAN+rVV10 single point in our DFT code, 4 runs (108 atoms): 76 to 153 s each on 16 vCPUs (AMD EPYC 9755, Intel Xeon, Intel Xeon 6975P-C).", "r²SCAN+rVV10 relaxation in our DFT code, 9 runs (108 atoms): 92 to 307 s each on 16 vCPUs (AMD EPYC 9755, Intel Xeon 6975P-C).", "HSE06 single point in our DFT code (108 atoms): 291 s on 16 vCPUs (AMD EPYC 9755).", "HSE06 relaxation in our DFT code, 8 runs (108 atoms): 14 to 32 s each on one H100.", "HSE06 search for a lower electronic state in our DFT code, 3 runs (108 atoms): 39 to 54 s each on one H100.", "r²SCAN+rVV10 search for a lower electronic state in our DFT code, 2 runs (108 atoms): 441 to 756 s each on 16 vCPUs (AMD EPYC 9755).", "screened hybrid single point in our DFT code (108 atoms): 25 s on one H100.", "screened hybrid single point with a search for a lower electronic state in our DFT code, 3 runs (108 atoms): 45 to 105 s each on one H100.", "rev-vdW-DF2 single point in our DFT code (108 atoms): 64 s on 16 vCPUs (Intel Xeon).", "rev-vdW-DF2 relaxation with a search for a lower electronic state in our DFT code, 3 runs (108 atoms): 115 to 291 s each on 16 vCPUs (AMD EPYC 9755, Intel Xeon 6975P-C).", "r²SCAN+rVV10 spin–orbit single point in our DFT code (108 atoms): 15 s on one H100.", "r²SCAN+rVV10 spin–orbit single point with a search for a lower electronic state in our DFT code, 2 runs (108 atoms): 20 to 42 s each on one H100."]}